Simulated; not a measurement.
{"formula": "Ag(NO3)2", "space_group": "C2/c", "property": "surface energy and band edges", "of": {"face": "(1 1 0)", "termination": "O, with O at 0.33 Å and N at 0.71 Å beneath it as cut"}, "method": {"name": "r²SCAN+rVV10 on a slab", "program": "dft"}, "notes": ["The cut isn't flat, but goes round some atoms.", "The cut breaks 4.7 Ag–O (2.17 Å) bonds per nm², for the two new faces together.", "The slab is bare and stoichiometric. A learned potential (PET-OMat) chose its cut and starting positions, from which r²SCAN+rVV10 relaxed it.", "The remaining notes are on the crystal's structure and ground state.", "A non-collinear magnetic order, of which none was calculated, may be lower.", "Without a U, the gap in r²SCAN+rVV10 of a compound with moments on an open d shell can be several times too narrow.", "r²SCAN+rVV10 can choose the wrong magnetic order, or give one to a crystal that really has none."], "caution": "Some of these results are doubtful; see the notes after them.", "values": {"surface_energy_J_per_m2": null, "ionisation_energy_eV": null, "electron_affinity_eV": null}, "structure": {"cell": {"a": 8.279, "b": 9.443, "c": 7.256, "beta": 120.66}, "sites": [["Ag", "4e", 0, 0.0916, 0.25], ["N", "8f", 0.2396, 0.3442, 0.2069], ["O", "8f", 0.1246, 0.0755, 0.6604], ["O", "8f", 0.1449, 0.3715, 0.0185], ["O", "8f", 0.2212, 0.237, 0.2975]], "relaxed_in": "r²SCAN+rVV10", "starting_structure": "a calculated one from the Alexandria database", "slab": {"atoms": 108, "thickness_A": 17.1, "surface_cell": {"a": 7.26, "b": 12.56, "gamma": 70.4}}}, "ground_state": {"method": "r²SCAN+rVV10", "program": "dft", "energy_above_hull_meV_per_atom": 52, "magnetic_order": "antiferromagnetic"}, "notes_on_the_results": {"notes": ["More than 3.5 Å below the face, neighbouring atoms move 2.2 Å against each other as the slab relaxes, so it may no longer be a piece of this crystal. The relaxed slab lies lower in energy than the crystal. So its figures are unreliable, and none is given as a value.", "The remaining notes are on the crystal's structure and ground state.", "The crystal's strongest bonds, judged by their lengths, formed layers before its relaxation, and now form a three-dimensional network.", "The crystal lies 52 meV per atom above another structure of this formula, one built by analogy with a form of PdN₂O₆, in space group P2_1/c."], "on_the_method": {"known_error": "None applies, since it gives no value."}}, "run_times": {"this_property": ["The learned potential PET-OMat, first guess at the structure, which DFT may not use (36 atoms): 10 s on 4 vCPUs (Intel Xeon).", "The learned potential PET-OMat, screening and relaxations of candidate slabs, 6 runs: from 7 s (at most 96 atoms) to 13 min (at most 200 atoms, 8 faces) on 16 vCPUs (Intel Xeon), summing to 27 min.", "r²SCAN+rVV10 relaxation in a fixed cell, 7 runs (spin-polarised, cell with vacuum): from 5.8 min (72 atoms, 9 k-points, 21 steps) to 27 min (108 atoms, 8 k-points, 34 steps) on 16 vCPUs, summing to 2.1 h.", "r²SCAN+rVV10 relaxation in a fixed cell (216 atoms, 15 k-points, spin-polarised, cell with vacuum, 7 steps): 21 min on 32 vCPUs (Intel Xeon).", "r²SCAN+rVV10 single point, 10 runs (spin-polarised): from 25 s (36 atoms, 72 k-points) to 12 min (216 atoms, 8 k-points, cell with vacuum) on 16 vCPUs, summing to 46 min.", "r²SCAN+rVV10 single point (216 atoms, 28 k-points, spin-polarised, cell with vacuum): 21 min on 32 vCPUs (Intel Xeon).", "r²SCAN+rVV10 single point with band energies, 3 runs (spin-polarised): from 13 s (36 atoms, 20 k-points, bands at 1 k-point) to 18 min (216 atoms, 8 k-points, bands at 17 k-points, cell with vacuum) on 16 vCPUs (Intel Xeon), summing to 18 min.", "HSE06 single point with band energies (36 atoms, 20 k-points, bands at 1 k-point, spin-polarised): 79 s on 16 vCPUs (Intel Xeon).", "Together these used 81 vCPU-hours.", "These runs were for 5 cuts of its faces together."]}}